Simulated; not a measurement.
{"formula": "Cs2CdCrBr6", "space_group": "I4/mmm", "property": "magnetic ground state among collinear orders", "method": {"name": "r²SCAN+U+rVV10 (U = 1 eV on Cr)", "program": "dft", "known_error": "On oxides and halides with a U in our tests, it told rightly whether a magnet has a net moment or is an antiferromagnet in 158 of 184, missed measured ordered moments by 0.3 μB on average, and gave an order to 10 of 11 that really have none. Its competing phases and elements may have used any of our builds. Put on one zero, their energies agreed within 0.13 meV per atom in nine of ten, but about one magnetic run in fifty ended in another state."}, "notes": ["The moments are spins alone, and a site's is that within a sphere whose radius is about 0.4 of its atom's shortest bond.", "In our tests on five chlorides and bromides, the gap in r²SCAN with a U was up to 1.5 eV too narrow.", "With a U, an order of the d orbitals can distort a crystal far more than it really does."], "caution": "Some of these results are doubtful; see the notes after them.", "structure": {"cell": {"a": 7.627, "c": 11.024}, "sites": [["Cs", "4d", 0, 0.5, 0.25], ["Cd", "2a", 0, 0, 0], ["Cr", "2b", 0, 0, 0.5], ["Br", "4e", 0, 0, 0.2383], ["Br", "8h", 0.2633, 0.2633, 0]], "relaxed_in": "r²SCAN+U+rVV10 (U = 1 eV on Cr)", "starting_structure": "a calculated one from the Open Quantum Materials Database"}, "values": {"magnetic_order": "ferromagnetic", "kind_of_order_is_decided_in_this_method": true, "net_moment_μB_per_formula_unit": 4.0, "magnetisation_T": 0.15, "site_moments_μB": {"Cr": 3.57}, "list_of_orders": [{"order": "parallel spins", "energy_meV_per_magnetic_atom": 0}, {"order": "spins opposed in half of the Cr–Cr pairs at 7.63 Å and 1/4 at 7.71 Å", "energy_meV_per_magnetic_atom": 6.5}, {"order": "spins opposed in half of the Cr–Cr pairs at 7.63 Å and half at 7.71 Å", "energy_meV_per_magnetic_atom": 11.4}, {"order": "spins opposed in all of the Cr–Cr pairs at 7.63 Å and half at 7.71 Å", "energy_meV_per_magnetic_atom": 12.9}]}, "ground_state": {"method": "r²SCAN+U+rVV10", "program": "dft", "energy_above_hull_meV_per_atom": 23}, "notes_on_the_results": {"notes": ["By their coarse meshes of k-points, the list's energies can be several meV off.", "The crystal's relaxation began in space group Fm-3m with 10 atoms in the primitive cell, and didn't keep that symmetry.", "This is the lowest state found from five collinear starts. The list's distances and energies, per Cr, are from rougher runs with fewer k-points, on the structure relaxed from parallel spins. With the two compared states relaxed and with the full k-points, the best other state of short period (spins opposed in half of the pairs at 7.63 Å and half at 7.71 Å) lies 11.1 meV per Cr higher. An order that turns over less often, as with two layers up and two down, or unevenly, as with one spin in four, lies closer to parallel spins, at +6.4 meV per Cr with the full k-points, but isn't counted as the best other state. The gap depends on the magnetic order: on the k-points of the final runs in r²SCAN+U+rVV10, an order with opposed spins at +11.1 meV per Cr has a gap about 0.4 eV wider than the given order's. The list leaves out further states, from +25 up.", "The electrons with a U may settle in several states, and this is the lowest that a search found in this cell. The orbitals with a U have less symmetry than the starting structure, and the atoms were free to follow. A run that starts from free atoms' orbitals, with high parallel spins, ends instead in a metal. That lies 3 meV per atom above the lowest state that a search of the orbitals finds, with both on a starting guess that a learned potential had relaxed and DFT hadn't."]}}